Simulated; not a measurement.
{"formula": "SmPdAl", "space_group": "Pnma", "property": "surface energy and work function", "of": {"face": "(0 0 1)", "termination": "Sm, with Pd at 0.46 Å beneath it as cut"}, "method": {"name": "r²SCAN on a slab", "program": "our DFT code", "known_error": "In our r²SCAN tests, work functions were 0.2 eV too low on average and up to 0.7 (37 faces of 16 crystals), and five elements' mean surface energies within 21% of measurement; compounds' are untested."}, "notes": ["The surface stress is rough: in our test on one face of a metal, it went from 0.8 to 1.9 N/m with the mesh and the thickness.", "The cut breaks 18.9 Sm–Al (3.08 to 3.27 Å), 12.6 Sm–Pd (3.04 Å), 6.3 Pd–Al (2.66 Å) and 6.3 Sm–Sm (3.69 Å) bonds per nm², for the two new faces together.", "The slab is bare and stoichiometric. A learned potential (PET-OMat) chose its cut and starting positions, from which r²SCAN relaxed it. A reconstruction may have been missed, and no other thickness was tried.", "The remaining notes are on the crystal's structure and ground state.", "Sm is calculated as trivalent, with its 4f electrons held in the core, so their moment and levels are left out. Its PAW file is pslibrary's, regenerated with an added f projector that was set by agreement with VASP."], "caution": "The crystal's structure or ground state is in some doubt; see the notes after the results.", "structure": {"cell": {"a": 7.039, "b": 4.503, "c": 7.77}, "sites": [["Sm", "4c", 0.0375, 0.25, 0.1777], ["Pd", "4c", 0.2781, 0.25, 0.8818], ["Al", "4c", 0.1407, 0.25, 0.5636]], "relaxed_in": "r²SCAN", "starting_structure": "a calculated one from the Materials Project", "slab": {"atoms": 24, "thickness_A": 15.5, "surface_cell": {"a": 4.5, "b": 7.04, "gamma": 90.0}}}, "values": {"surface_energy_J_per_m2": 1.44, "work_function_eV": 3.13, "tensile_surface_stress_averaged_over_directions_N_per_m": 2.5, "outer_atoms_move_out_from_slab_middle_A": {"Sm": -0.01}}, "ground_state": {"method": "r²SCAN", "program": "our DFT code", "energy_above_hull_meV_per_atom": 0, "magnetic_order_without_4f_moments": "none"}, "notes_on_the_results": {"notes": ["The remaining notes are on the crystal's structure and ground state.", "Learned potentials relaxed some other structures of this formula and put them higher, and DFT didn't calculate them, so one may still be lower."]}, "run_times": {"this_property": ["The learned potential PET-OMat, first guess at the structure, which DFT may not use (12 atoms): 10 s on 4 vCPUs (AMD EPYC).", "The learned potential PET-OMat, screening and relaxations of candidate slabs, 3 runs (at most 112 atoms): from 39 s (1 face) to 4.2 min (13 faces) on 16 vCPUs, summing to 5.5 min.", "Our DFT code, r²SCAN relaxation in a fixed cell, 3 runs (24 atoms, cell with vacuum, 5 steps): from 26 s (40 k-points) to 41 s (48 k-points) on 16 vCPUs (AMD EPYC), summing to 1.8 min.", "Our DFT code, r²SCAN single point, 6 runs: from 16 s (12 atoms, 864 k-points) to 46 s (24 atoms, 96 k-points, cell with vacuum) on 16 vCPUs (AMD EPYC), summing to 2.7 min.", "Together these used 2.7 vCPU-hours.", "These runs were for 3 cuts of its faces together."]}}